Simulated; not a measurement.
{"formula": "Y12Cu6Bi", "space_group": "Im-3", "property": "relaxed structure and formation energy", "method": {"name": "r²SCAN", "program": "dft", "known_error": "On alloys and other crystals with few anions or none in our tests, it missed measured formation enthalpies by 0.05 eV per atom and volumes by 1.5% on average. Its competing phases and elements may have used any of our builds. Put on one zero, their energies agreed within 0.13 meV per atom in nine of ten, but about one magnetic run in fifty ended in another state."}, "notes": ["A learned potential took the relaxation's first steps, and DFT finished it. No distortion of lower symmetry was looked for, except any that an order of spins or orbitals brings, so the crystal may be unstable against one.", "The values with spin–orbit coupling rest on a further run, with no atom moved and the spins started along c. All the others leave it out.", "The hull is built from a list of measured and predicted phases of these elements, in the same method. Most of those were relaxed by a learned potential and then loosely by DFT, which in a few left the potential's cell as it was.", "In our tests the cohesive energies of 22 transition metals missed by 0.4 eV per atom on average, and a compound carries its elements' errors in proportion.", "Without spin–orbit coupling, which lowers free atoms of Tl, Pb, Bi and Po, the cohesive energy is too high.", "The states at the Fermi level are averaged over about 0.1 eV.", "The formation energy is relative to hcp Y (ferromagnetic in r²SCAN, unlike the real metal; the moments lower that metal by about 40 meV per Y atom), fcc Cu and rhombohedral Bi.", "Our list of phases has no other structure of this formula, so none was compared."], "caution": "Some of these results are doubtful; see the notes after them.", "values": {"formation_energy_eV_per_atom": -0.253, "energy_above_hull_meV_per_atom": 23, "cohesive_energy_eV_per_atom": 4.21, "band_gap_eV": 0.0, "states_at_fermi_level_per_eV_per_atom": 0.86, "unenhanced_sommerfeld_coefficient_mJ_per_K2_per_mol_of_atoms": 2.02, "density_g_per_cm3": 5.61, "volume_Å3_per_atom": 25.8, "magnetic_order": "ferromagnetic", "kind_of_order_is_decided_in_this_method": false, "net_moment_μB_per_formula_unit": 1.19, "formation_energy_with_spin_orbit_eV_per_atom": -0.247, "band_gap_with_spin_orbit_eV": 0.0, "states_at_fermi_level_with_spin_orbit_per_eV_per_atom": 0.86, "dimensions_of_bonding": 3, "is_polar": false, "nearest_neighbours_Å": {"Cu–Cu": 2.41, "Y–Cu": 2.7, "Y–Bi": 3.57}, "neighbours": {"Y": "3 Cu (1 at 2.70 and 2 at 2.96 Å), 1 Bi at 3.57 Å and 9 Y (4 at 3.64, 4 at 3.75 and 1 at 3.76 Å) [1 more Cu at 3.59 Å]", "Cu": "1 Cu at 2.41 Å and 6 Y (2 at 2.70 and 4 at 2.96 Å)", "Bi": "12 Y at 3.57 Å [icosahedron]"}, "lowest_mixture_of_other_formulas": [{"formula": "YCu", "space_group": "Pnma", "share_of_atoms": 0.579, "formation_energy_eV_per_atom": -0.242, "structure_is_from": "the Materials Project"}, {"formula": "Y5CuBi2", "space_group": "Pnma", "share_of_atoms": 0.21, "formation_energy_eV_per_atom": -0.645, "structure_is_by_analogy": true}, {"formula": "Y", "share_of_atoms": 0.21}], "energy_above_that_mixture_meV_per_atom": 23}, "structure": {"cell": {"a": 9.935}, "sites": [["Y", "24g", 0, 0.1893, 0.305], ["Cu", "12e", 0.1212, 0, 0.5], ["Bi", "2a", 0, 0, 0]], "relaxed_in": "r²SCAN", "before_relaxation": {"source": "a calculated one from the Alexandria database", "space_group": "Im-3", "cell": {"a": 9.955}, "sites": [["Y", "24g", 0, 0.1892, 0.3028], ["Cu", "12e", 0.1223, 0, 0.5], ["Bi", "2a", 0, 0, 0]]}}, "notes_on_the_results": {"notes": ["Its moments are too faint for the states to be ranked, so the kind of order isn't decided.", "DFT often gives a metal weak moments that the real one lacks, so this one's may not be real."]}, "run_times": {"relaxation_and_ground_state": ["The learned potential PET-MAD, first guess at the structure, which DFT may not use (19 atoms): 14 s on 4 vCPUs (AMD EPYC).", "r²SCAN single point, 3 runs (19 atoms): from 21 s (4×4×4 k-mesh, light settings) to 39 s (4×4×4 k-mesh, spin-polarised, light settings) on 4 vCPUs, summing to 83 s.", "r²SCAN single point, 6 runs (spin-polarised): from 13 s to 51 s (both of those: 19 atoms, 4×4×4 k-mesh, light settings) on 16 vCPUs, summing to 3.2 min.", "r²SCAN relaxation (19 atoms, 5×5×5 k-mesh, spin-polarised, 4 steps): 28 s on 16 vCPUs (AMD EPYC).", "r²SCAN single point with band energies (19 atoms, 6×6×6 k-mesh, bands at 35 k-points, spin-polarised): 48 s on 16 vCPUs (Intel Xeon).", "r²SCAN single point with density of states (19 atoms, 32 k-points, 256-point k-mesh for the density of states, spin-polarised): 20 s on 16 vCPUs (AMD EPYC).", "r²SCAN+SOC single point with density of states (19 atoms, 32 k-points, 256-point k-mesh for the density of states): 1.8 min on 16 vCPUs (AMD EPYC).", "Together these used 1.9 vCPU-hours."]}}